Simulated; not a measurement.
{"formula": "K3Ca2OsO6", "space_group": "C2/m", "property": "effective masses", "method": {"name": "r²SCAN without spin–orbit coupling or phonons, as the bare bands' conductivity masses, averaged over each edge's carriers at 300 K", "program": "The DFT code and BoltzTraP2 26.3.1"}, "notes": ["A carrier's mass is the harmonic mean over directions.", "The distance to the next band is the least at one k-point, among the states within 0.1 eV of the edge.", "Spin–orbit coupling on its heavy atoms can change the masses markedly.", "The moments are held in their order, which a real crystal may have lost at 300 K. Another order, even of nearly the same energy, can halve or double a heavy mass.", "Values are capped at 50 mₑ. A heavier mass is only rough, and the interpolation's noise can make it far too light.", "The remaining notes are on the crystal's structure and ground state.", "With spin–orbit coupling a gap in r²SCAN is usually too narrow, so it needn't be nearer the real one than the gap without.", "The magnetic orders were compared without spin–orbit coupling, which is strong on Os, and can change which is lowest.", "r²SCAN can choose the wrong magnetic order, or give one to a crystal that really has none."], "caution": "Some of these results are doubtful; see the notes after them.", "values": {"electron_mass_mₑ": 9.1, "electron_masses_by_direction_mₑ": {"along a": 3.5, "along b": 42, "normal to the ab plane": "over 50"}, "electron_density_of_states_mass_mₑ": 13, "effective_density_of_conduction_states_at_300_K_per_cm3": 1.2e+21, "distance_to_the_next_conduction_band_of_its_spin_eV": 0.0, "hole_mass_mₑ": 8.4, "hole_masses_by_direction_mₑ": {"along a": 2.9, "normal to the ab plane": "over 50", "along b": "over 50"}, "hole_density_of_states_mass_mₑ": 15, "effective_density_of_valence_states_at_300_K_per_cm3": 1.4e+21, "distance_to_the_next_valence_band_of_its_spin_eV": 0.01}, "structure": {"cell": {"a": 5.797, "b": 10.031, "c": 6.369, "beta": 107.77}, "sites": [["K", "2a", 0, 0, 0], ["K", "4g", 0, 0.331, 0], ["Ca", "4h", 0, 0.1665, 0.5], ["Os", "2d", 0, 0.5, 0.5], ["O", "4i", 0.2734, 0, 0.685], ["O", "8j", 0.2064, 0.3553, 0.6843]], "relaxed_in": "r²SCAN", "starting_structure": "a calculated one from the Alexandria database"}, "ground_state": {"method": "r²SCAN", "program": "dft", "energy_above_hull_meV_per_atom": 0, "magnetic_order": "antiferromagnetic"}, "notes_on_the_results": {"notes": ["Electrons: 3.47 mₑ along a, 41.9 along b and 53 normal to the ab plane, with a harmonic mean of 9.06. Their density-of-states mass, with all bands and valleys, is 13.0 mₑ. At the edge's own wavevector, the next band of its spin lies 0.10 eV higher. Among the states within 0.1 eV of the edge, that vertical distance falls to zero.", "Holes: 2.93 mₑ along a, 130 normal to the ab plane and 140 along b, with a harmonic mean of 8.43. Their density-of-states mass, with all bands and valleys, is 14.8 mₑ. At the edge's own wavevector, the next band of its spin lies 0.12 eV lower. Among the states within 0.1 eV of the edge, that vertical distance falls to about 0.01 eV.", "The gap of these bands, 1.70 eV, is well under HSE06's, 2.98, so their edges may be other states than the real ones, or have other shapes.", "The magnetic cell is twice as large as the crystal's primitive cell. That folds the bands, so the next band can be the same one, brought from another wavevector.", "The remaining notes are on the crystal's structure and ground state.", "Without a U, the gap in r²SCAN of a compound with moments on an open d shell can be several times too narrow."], "on_the_method": {"known_error": "We have no test on magnets or on bands as narrow as its electrons' and holes', whose masses depend strongly on the functional, and whose real carriers often hop as small polarons."}}, "run_times": {"this_property": ["r²SCAN single point with band energies, 6 runs (24 atoms, 120 k-points, spin-polarised): from 27 s (bands at 1 k-point) to 2.6 min (bands at 320 k-points) on 16 vCPUs, summing to 7.9 min.", "BoltzTraP2, band interpolation and Boltzmann transport (24 atoms, 12 bands, 486 irreducible k-points): 7 s on 4 vCPUs (AMD EPYC).", "Together these used 2.1 vCPU-hours."]}}